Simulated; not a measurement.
{"formula": "MnV2O4", "space_group": "Fd-3m", "property": "relaxed structure and ground state", "method": {"name": "PBE+D3", "program": "dft", "in_general": "The crystal is relaxed with density functional theory in a plane-wave PAW code, using PBE+D3, with spin. That is PBE, a GGA functional, with the D3(BJ) correction for dispersion forces. DFT starts from a learned potential's guess (PET-MAD or PET-OMat) where that lies near the starting structure, and from the starting structure too where the guess goes far. A few collinear magnetic orders are tried wherever a moment survives, and the relaxation keeps the starting symmetry unless such an order lowers it. All this is at 0 K, for perfectly ordered crystals, without zero-point energy, spin–orbit coupling or a Hubbard U.", "caveats": ["The ground state's runs didn't search the filling of the open d or f shell, so a state of lower energy, perhaps with a gap, may have been missed."]}, "caution": "Some of these results are doubtful; see the notes after them.", "values": {"volume_Å3_per_atom": 10.57, "density_g_per_cm3": 4.96, "formation_energy_eV_per_atom": -2.055, "band_gap_eV": 0.0, "magnetic_order": "antiferromagnetic", "net_spin_moment_μB_per_formula_unit": 0.0, "largest_atomic_spin_moment_μB": 3.63}, "structure": {"origin_choice": 2, "cell": {"a": 8.395}, "sites": [["Mn", "8a", 0.125, 0.125, 0.125], ["V", "16d", 0.5, 0.5, 0.5], ["O", "32e", 0.2604, 0.2604, 0.2604]], "relaxed_in": "PBE+D3", "starting_structure": "a measured one from the Crystallography Open Database", "before_relaxation": {"space_group": "Fd-3m", "origin_choice": 2, "cell": {"a": 8.52}, "sites": [["Mn", "8a", 0.125, 0.125, 0.125], ["V", "16d", 0.5, 0.5, 0.5], ["O", "32e", 0.2633, 0.2633, 0.2633]]}}, "measured": ["Measured at an unlisted temperature: a = 8.520 Å (Comptes Rendus Hebdomadaires des Seances de l'Academie des Sciences 255, 2244, 1962; COD 9014940). The relaxed volume is 4.3% smaller. In the measured cell, the relaxed fractional coordinates put every atom within 0.05 Å of its measured place."], "notes_on_the_results": {"notes": ["Relaxed MnV₂O₄: space group Fd-3m, 14 atoms in the primitive cell, 10.57 Å³ per atom, 4.96 g/cm³", "Neighbours: Mn has 4 O at 1.97 Å [MnO₄ tetrahedron]. V has 6 O at 2.02 Å [VO₆ octahedron, angles 85 to 95°]. O has 1 Mn at 1.97 Å and 3 V at 2.02 Å. The shortest V–V distance is 2.97 Å, Mn–V 3.48 Å and Mn–Mn 3.64 Å.", "Formation energy: −2.055 eV per atom, from antiferromagnetic γ-Mn (space group I4/mmm, not its usual form), bcc V (space group Im-3m) and O₂ molecules.", "D3's coefficients for Mn aren't steady in this crystal. As its lengths go from 85% to 102%, their change moves D3's energy by 67 meV per atom, by the program s-dftd3. In our tests of HSE06+D3, crystals in which it moved by over 8 meV per atom typically came out 2% larger in volume than in r²SCAN+rVV10, and others 3% smaller. So this cell and its energy may be false.", "Magnetism: undecided, since the lowest states are too close to rank with confidence. One has a net moment of 4.7 μB per formula unit, and the results here are for another, which is antiferromagnetic, with no net moment. Spins are opposed in 2/3 of the V–V pairs at 2.97 Å and in half of the Mn–V pairs at 3.48 Å. The spins form (100) layers 1.0 Å apart, two up and two down. The moments within atomic spheres, whose radii are about 0.4 of each atom's shortest bond and so grow with it, are Mn ±3.63, V ±1.31, O ±0.03 μB.", "This is the lowest state found from 12 collinear starts. On the structure relaxed from parallel spins, rougher runs with fewer k-points give the states these energies in meV per Mn or V atom, by the share of pairs that are opposed: Mn opposed to V (none of V–V at 2.99 Å, all of Mn–V at 3.51 Å and none of Mn–Mn at 3.66 Å), −112; half of V–V at 2.99 Å, 3/4 of Mn–V at 3.51 Å and none of Mn–Mn at 3.66 Å, −101; 2/3 of V–V at 2.99 Å, half of Mn–V at 3.51 Å and none of Mn–Mn at 3.66 Å, −90; this order (2/3 of V–V at 2.99 Å, half of Mn–V at 3.51 Å and all of Mn–Mn at 3.66 Å), −87; parallel, 0. With each relaxed and with the full k-points, this state lies 118 meV per Mn or V atom below parallel spins. The order that is lowest in the list ends 1.1 meV per Mn or V atom above this one. Started afresh on this state's own structure, with no atom moved, parallel spins lie 125 meV per Mn or V atom above it. The list leaves out further states, from −76 up.", "This order strains the crystal by up to 1.0% and shifts atoms by up to 0.09 Å, which is averaged out in the structure above. Before that averaging, V has 6 O (2 at 1.99, 3 at 2.03 and 1 at 2.05 Å).", "Band gap (PBE+D3): none, so it is a metal. The density of states at the Fermi level, averaged over about 0.1 eV, is 0.69 per eV per atom."], "on_the_method": {"caveats": ["D3's coefficients for Mn aren't steady in this crystal. As its lengths go from 85% to 102%, their change moves D3's energy by 67 meV per atom, by the program s-dftd3. In our tests of HSE06+D3, crystals in which it moved by over 8 meV per atom typically came out 2% larger in volume than in r²SCAN+rVV10, and others 3% smaller. So this cell and its energy may be false.", "D3's coefficients change steeply with this crystal's size, which may have given it a false cell, energy, modulus or magnetic order."]}}, "run_times": {"this_calculation": ["PBE+D3 single point, 17 runs (spin-polarised): from 4 s (14 atoms, 4×4×4 k-mesh) to 25 s (28 atoms, 64 k-points, light settings) on 4 vCPUs, summing to 2.8 min.", "PBE+D3 single point, 4 runs (spin-polarised): from 8 s (28 atoms, 64 k-points, light settings) to 36 s (14 atoms, 600 k-points) on 16 vCPUs, summing to 65 s.", "PBE+D3 relaxation (14 atoms, 6×6×6 k-mesh, spin-polarised, 6 steps): 16 s on 4 vCPUs (Intel Xeon).", "PBE+D3 relaxation, 3 runs (14 atoms, 7×7×7 k-mesh, spin-polarised): from 9 s (5 steps) to 32 s (10 steps) on 16 vCPUs (AMD EPYC), summing to 51 s.", "PBE+D3 single point with band energies (14 atoms, 600 k-points, bands at 244 k-points, spin-polarised): 22 s on 16 vCPUs (AMD EPYC).", "s-dftd3, D3 dispersion energies at several volumes (14 atoms): 1 s on 4 vCPUs (Intel Xeon).", "Together these used 49 vCPU-minutes."]}}